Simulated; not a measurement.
{"formula": "BaGe(SO4)2", "space_group": "R-3m", "property": "spin–orbit splittings at the band edges", "method": {"name": "r²SCAN with spin–orbit coupling", "program": "dft", "known_error": "In our tests on 11 semiconductors with no atom heavier than tellurium, r²SCAN's split-off energies were typically 5% under the measured ones (in Carrier and Wei, arXiv:cond-mat/0403409), while its gaps are usually too narrow, and its spin splittings have had only one test against measurement (Sakano et al., arXiv:1205.3005)."}, "notes": ["The bands, and so the gap, were made self-consistent with spin–orbit coupling, with no atom moved.", "The crystal has an inversion, which with time reversal keeps every level twofold, so no band's spins are split.", "Coordinates of k are in the reciprocal axes of the conventional cell.", "The remaining notes are on the crystal's structure and ground state.", "The gap in r²SCAN is typically 20 to 30% too narrow, by our tests."], "structure": {"cell": {"a": 5.356, "c": 18.78}, "sites": [["Ba", "3a", 0, 0, 0], ["Ge", "3b", 0, 0, 0.5], ["S", "6c", 0, 0, 0.2278], ["O", "6c", 0, 0, 0.1501], ["O", "18h", 0.1504, 0.8496, 0.256]], "relaxed_in": "r²SCAN", "starting_structure": "a calculated one from the Alexandria database"}, "values": {"r²SCAN_gap_without_the_coupling_eV": 4.27, "r²SCAN_gap_with_the_coupling_eV": 4.26, "valence_top_at": "near k = (0.33, 0.33, 0.37)", "conduction_bottom_at": "zone-boundary point k = (0, 0.5, 1)", "valence_spin_splitting_meV": 0, "valence_spin_splitting_coefficient_α_eV_Å": 0, "conduction_spin_splitting_meV": 0, "conduction_spin_splitting_coefficient_α_eV_Å": 0}, "ground_state": {"method": "r²SCAN", "program": "dft", "energy_above_hull_meV_per_atom": 104, "magnetic_order": "none"}, "notes_on_the_results": {"notes": ["Without the coupling, neither edge is a threefold level that lies clear of the other bands, so no split-off energy is given."]}, "run_times": {"this_property": ["r²SCAN+SOC single point with band energies (12 atoms, 108 k-points, with a search for the band edges over many further k-points): 8 s on 16 vCPUs (AMD EPYC)."]}}